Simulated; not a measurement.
{"material": "amorphous Ni₆₁Al₂₅Nb₉Ta₅", "nominal_atomic_percent": {"Al": 25.0, "Nb": 9.0, "Ni": 61.0, "Ta": 5.0}, "how_its_cells_were_made": "The learned potential PET-MAD-S 1.6 cooled 6 melts of about 100 atoms (starting temperature 2000 to 2300 K) at 22 to 25 K/ps, with its pressure corrected to DFT's, to 45% of their starting temperature, and then to 300 K in a few ps. VASP, in r²SCAN at one k-point, without spin, then relaxed each glass's atoms and volume at 0 K. So fast a quench leaves more disorder than a real glass has, and the composition may really crystallise or unmix.", "cell": "Number 3 of 6. One cell's values scatter about the glass's.", "atoms_in_the_cell": {"Al": 24, "Nb": 9, "Ni": 59, "Ta": 5}, "structure": {"method": "A learned potential's quench, relaxed in r²SCAN by VASP.", "cubic_cell_side_angstrom": 10.647, "positions_angstrom": {"Al": [[7.21, 2.16, 1.89], [0.78, 7.31, 0.46], [2.6, 10.44, 5.66], [10.15, 2.45, 4.82], [0.74, 3.44, 2.45], [8.97, 0.04, 4.7], [10.18, 4.97, 7.26], [5.26, 5.52, 0.73], [4.65, 1.94, 4.12], [4.11, 1.54, 10.63], [10.51, 3.07, 9.54], [7.71, 8.27, 6.37], [6.49, 4.22, 4.07], [3.74, 4.06, 9.97], [3.91, 10.06, 3.18], [7.31, 6.79, 2.67], [8.07, 7.62, 8.85], [8.39, 10.32, 9.16], [3.87, 10.1, 8.33], [0.36, 9.91, 0.44], [3.75, 5.55, 7.73], [4.06, 6.52, 5.26], [8.08, 4.49, 9.94], [1.17, 9.73, 7.8]], "Nb": [[8.82, 1.77, 7.19], [4.92, 7.67, 9.45], [9.49, 5.58, 1.44], [7.04, 9.83, 2.11], [5.07, 9.23, 5.87], [0.32, 8.74, 5.07], [6.14, 1.24, 8.37], [3.38, 7.73, 1.6], [3.16, 4.22, 3.89]], "Ni": [[9.82, 7.54, 2.89], [2.05, 2.19, 5.03], [0.44, 1.47, 0.98], [6.04, 3.17, 10.35], [5.63, 7.08, 7.19], [7.72, 2.0, 4.39], [6.33, 9.34, 8.12], [2.93, 4.94, 1.57], [9.84, 6.15, 9.48], [1.41, 6.6, 5.71], [9.63, 9.77, 2.6], [7.14, 0.11, 6.29], [2.05, 2.75, 0.02], [7.31, 3.59, 7.96], [10.32, 8.65, 9.23], [2.82, 2.09, 2.4], [0.9, 4.89, 0.4], [6.92, 8.99, 10.41], [0.41, 0.59, 6.04], [8.84, 0.44, 0.71], [2.57, 10.53, 1.29], [4.46, 1.03, 6.43], [5.39, 8.24, 3.67], [6.65, 6.58, 4.98], [1.24, 8.77, 2.47], [2.91, 6.27, 10.12], [5.71, 7.84, 1.33], [8.96, 3.99, 3.37], [2.1, 4.45, 6.43], [4.89, 3.26, 8.09], [4.93, 3.47, 2.1], [7.95, 8.62, 4.12], [2.79, 8.33, 4.37], [2.39, 8.7, 9.85], [5.14, 0.97, 2.0], [6.51, 0.69, 0.03], [9.48, 1.55, 2.76], [6.28, 2.47, 6.08], [6.17, 0.11, 4.17], [5.87, 5.34, 9.0], [10.51, 0.78, 8.9], [9.05, 8.24, 0.69], [1.59, 4.46, 8.77], [0.42, 2.83, 7.05], [4.58, 9.78, 0.14], [0.45, 4.54, 4.73], [4.06, 3.37, 5.94], [9.29, 3.13, 1.0], [3.02, 8.13, 6.95], [7.86, 5.91, 7.21], [7.21, 4.51, 1.68], [8.28, 2.06, 9.65], [8.39, 3.94, 5.82], [9.94, 7.39, 7.01], [9.4, 9.81, 7.07], [4.93, 5.94, 3.04], [2.16, 0.46, 9.67], [5.83, 4.82, 6.41], [7.37, 6.56, 0.17]], "Ta": [[1.33, 6.92, 8.32], [1.04, 0.49, 3.33], [1.28, 6.31, 3.18], [9.18, 6.17, 4.82], [2.6, 2.16, 7.9]]}}, "density": {"method": "The volume that VASP's r²SCAN gave after the learned potential's quench.", "known_error": "Against 31 measured amorphous metals it was 3% high on average, and its root-mean-square error in a change was 9%.", "g_per_cm3": 8.05}, "resistivity": {"method": "Calculated by the Kubo–Greenwood formula, in r²SCAN without spin, by our plane-wave PAW DFT code, at 500 eV on a shifted 3×3×3 mesh. The formula's delta function is broadened to a half-width of 0.1 eV at 1/e of its height. The conductivity is averaged over the axes. The structure is VASP's relaxed one, with no thermal motion, so the temperature enters only by the Fermi function. Spin–orbit coupling, localisation beyond the cell, and a real sample's impurities, voids and surfaces are left out.", "known_error": "It narrowly missed our bar on 93 measured amorphous metals with under 40% of Mn, Fe and Co. It was about 10% low on average, and the root-mean-square error of the logarithm was 26% (32% among films), against 53% for one constant. By a split made afterwards, the 71 that are based on transition metals give 21% against 28%, with 83% of clearly different pairs in the right order, where our bar is 85%. All ten that measure over 300 µΩ cm came out at 0.4 to 0.7 of that. Only one of the 93 held nitrogen, and none was a boride or phosphide of an early transition metal.", "cautions": ["Some of these results are doubtful; see the notes after them."], "at_300_k_microohm_cm": 176.0, "at_other_broadenings_microohm_cm": {"0.05 eV": 170.0, "0.2 eV": 171.0, "0.4 eV": 166.0}, "notes_on_the_results": {"cautions": ["In this cell, Bragg reflections are stronger than in most of our glasses, and such partial order can lower the resistivity.", "Among the checked alloys that were calculated at 100 to 200 µΩ cm, one constant did as well as this method (22%), so a small difference from another such alloy may not be real."]}}, "density_of_states": {"method": "Our sums over the same levels, in r²SCAN without spin, by our plane-wave PAW DFT code, each broadened by exp(−x²/s²) with s = 0.15 eV, and counting both spins.", "known_error": "It wasn't checked against measurements. A measured Sommerfeld coefficient is larger than the bare one, by the electrons' coupling to vibrations and spins.", "at_the_fermi_level_per_ev_and_atom": 0.63}, "run_times": ["r²SCAN ground state and Kubo–Greenwood sums in our DFT code (97 atoms): 208 s on 16 vCPUs (AMD EPYC)."]}